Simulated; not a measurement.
{"formula": "Mg3PdBi", "space_group": "P2_1/m", "property": "Bader charges", "method": {"name": "r²SCAN, with Bader's analysis of the density", "program": "our DFT code", "known_error": "In our tests on over 100 crystals, our DFT code's and VASP's mean charges of an element differed by 0.01 e in the median, and by about 0.3 e at most, in perchlorates, where our DFT code's match a calculation with all the electrons."}, "notes": ["Sites are numbered by element in the order of the structure's list, and are given only where an element's atoms differ by 0.05 e or more.", "A Bader charge is not an oxidation state: in a salt it's usually smaller, and in an alloy it also counts how the atoms share the space.", "Our own script averages the atoms' charges, and gives any maximum of the density on a bond between two like atoms of a non-metal or metalloid to those atoms.", "Electrons between the atoms, as in an electride, count as an atom's unless the density has a maximum there.", "The values leave out spin–orbit coupling."], "values": {"mean_charges_e": {"Mg": 1.47, "Pd": -2.7, "Bi": -1.72}, "charges_of_unlike_sites_e": {"Mg1": 1.44, "Mg2": 1.52, "Mg3": 1.46}, "mean_basin_volumes_Å3": {"Mg": 7.7, "Pd": 38.1, "Bi": 47.9}}, "structure": {"cell": {"a": 7.055, "b": 4.483, "c": 7.093, "beta": 103.05}, "sites": [["Mg", "2e", 0.1481, 0.25, 0.0274], ["Mg", "2e", 0.258, 0.25, 0.4595], ["Mg", "2e", 0.7977, 0.25, 0.2598], ["Pd", "2e", 0.973, 0.25, 0.6547], ["Bi", "2e", 0.6106, 0.25, 0.794]], "relaxed_in": "r²SCAN", "starting_structure": "a calculated one from the Alexandria database"}, "ground_state": {"method": "r²SCAN", "program": "our DFT code", "energy_above_hull_meV_per_atom": 90, "magnetic_order": "none"}, "run_times": {"this_property": ["Our DFT code, r²SCAN single point with Bader charges (10 atoms, 420 k-points): 16 s on 16 vCPUs (AMD EPYC)."]}}